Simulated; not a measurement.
{"formula": "C13H14N2O5S", "space_group": "P-1", "property": "Bader charges", "method": {"name": "r²SCAN+rVV10, with Bader's analysis of the density", "program": "our DFT code", "known_error": "In our tests on over 100 crystals, our DFT code's and VASP's mean charges of an element differed by 0.01 e in the median, and by about 0.3 e at most, in perchlorates, where our DFT code's match a calculation with all the electrons."}, "notes": ["Sites are numbered by element in the order of the structure's list, and are given only where an element's atoms differ by 0.05 e or more.", "A Bader charge is not an oxidation state: in a salt it's usually smaller, and in an alloy it also counts how the atoms share the space.", "Our own script averages the atoms' charges, and gives any maximum of the density on a bond between two like atoms of a non-metal or metalloid to those atoms.", "The remaining notes are on the crystal's structure and ground state.", "In a crystal of molecules, the gap in r²SCAN+rVV10 was typically 35 to 45% narrower than by G₀W₀ in our tests."], "values": {"mean_charges_e": {"C": 0.43, "H": 0.23, "O": -1.23, "N": -1.29, "S": -0.01}, "charges_of_unlike_sites_e": {"C1": 0.32, "C2": -0.02, "C3": -0.01, "C4": 0.05, "C5": 0.01, "C6": 0.61, "C7": 0.48, "C8": 0.38, "C9": 0.02, "C10": 1.55, "C11": 1.47, "C12": -0.05, "C13": 0.73, "H1": 0.06, "H2": 0.08, "H3": 0.06, "H4": 0.09, "H5": 0.08, "H6": 0.11, "H7": 0.65, "H8": 0.09, "H9": 0.63, "H10": 0.09, "H11": 0.07, "H12": 0.59, "H13": 0.07, "H14": 0.53, "O1": -1.26, "O2": -1.23, "O3": -1.17, "O4": -1.24, "O5": -1.25}, "mean_basin_volumes_Å3": {"C": 9.1, "H": 5.2, "O": 17.3, "N": 11.8, "S": 30.1}}, "structure": {"cell": {"a": 7.291, "b": 8.841, "c": 11.132, "alpha": 92.5, "beta": 107.89, "gamma": 97.27}, "sites": [["C", "2i", 0.0641, 0.3013, 0.4451], ["C", "2i", 0.1595, 0.7792, 0.1709], ["C", "2i", 0.1714, 0.7098, 0.0614], ["C", "2i", 0.1917, 0.9399, 0.1933], ["C", "2i", 0.1965, 0.0199, 0.3071], ["C", "2i", 0.2158, 0.7994, 0.9695], ["C", "2i", 0.232, 0.0261, 0.0989], ["C", "2i", 0.238, 0.1755, 0.3231], ["C", "2i", 0.2446, 0.9591, 0.9879], ["C", "2i", 0.2604, 0.2632, 0.2213], ["C", "2i", 0.3192, 0.2973, 0.7177], ["C", "2i", 0.3529, 0.3833, 0.8432], ["C", "2i", 0.4203, 0.3046, 0.5263], ["H", "2i", 0.0258, 0.7967, 0.5355], ["H", "2i", -0.0104, 0.3406, 0.3537], ["H", "2i", 0.093, 0.3933, 0.5194], ["H", "2i", 0.1305, 0.7113, 0.2435], ["H", "2i", 0.151, 0.5862, 0.0451], ["H", "2i", 0.1718, 0.956, 0.3831], ["H", "2i", 0.2743, 0.8014, 0.8118], ["H", "2i", 0.2305, 0.4464, 0.8352], ["H", "2i", 0.2989, 1.003, 0.7014], ["H", "2i", 0.2761, 0.0295, 0.9175], ["H", "2i", 0.3544, 0.303, 0.9149], ["H", "2i", 0.3778, 0.8592, 0.6568], ["H", "2i", 0.4857, 0.466, 0.8717], ["H", "2i", 0.4646, 0.5509, 0.3118], ["O", "2i", 0.2067, 0.1764, 0.682], ["O", "2i", 0.2286, 0.7263, 0.8656], ["O", "2i", 0.2594, 0.1821, 0.1135], ["O", "2i", 0.2779, 0.4024, 0.2213], ["O", "2i", 0.3598, 0.9133, 0.7301], ["N", "2i", 0.2476, 0.2579, 0.4385], ["N", "2i", 0.4203, 0.3653, 0.6438], ["S", "2i", 0.3643, 0.7001, 0.4977]], "relaxed_in": "r²SCAN+rVV10", "starting_structure": "a measured one from the Crystallography Open Database"}, "ground_state": {"method": "r²SCAN+rVV10", "program": "our DFT code", "energy_above_hull_meV_per_atom": 199, "magnetic_order": "none"}, "notes_on_the_results": {"notes": ["The remaining notes are on the crystal's structure and ground state.", "Its volume ends 7% smaller than in the measured structure from which it began. The calculation leaves out thermal and zero-point expansion."]}, "run_times": {"this_property": ["Our DFT code, r²SCAN+rVV10 single point with Bader charges (70 atoms, 60 k-points): 42 s on 16 vCPUs (AMD EPYC)."]}}